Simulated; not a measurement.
{"series": "Core levels after adsorption of CHx on bare Rh(111)", "what_changes": "the number of H", "about": "These values are gathered from the members' own records, and the series may have further members that aren't given here. A pair of members is compared in the methods that have both. The methods disagree on it if two put it in opposite orders, each by more than any stated margin, and it's otherwise too close to tell if one is within that margin. Signs are counted likewise. A percentage is null where the mean size is within the margin. Agreement between methods doesn't show that they're right.", "quantities": [{"quantity": "C 1s binding energy from the Fermi level, in eV", "methods_and_checks": ["Plane-wave PAW DFT in VASP 6.6.1, as the difference of total energies with and without a core hole, corrected on a surface for the hole's periodic images. Each functional takes the same structure, which r²SCAN+rVV10 in our DFT code relaxed, mostly from a learned potential's proposal. Each element's binding energies are tied to one measured line, so the functionals' agreement on their size shows little, and it's their changes between members that test them. The runs have a frozen core, and on our test molecules r²SCAN's 2p shifts of Al, Si, P and S were on average 6 to 7% larger than all-electron PySCF's, by up to 0.6 eV, and some metals' were off by as large a share or more. A small shift whose initial- and final-state parts nearly cancel can be off by a larger one. A member with unlike atoms of an element gives the sort that its note names. Unless the quantity names an element, that atom can be of another element from one member to the next, as the one that binds comes first. Outside metals each face has its own zero, its vacuum level, so a change of binding energy between faces includes that of their potentials, and spectra wouldn't show it as it stands. Members can differ in their site and coverage, and their own records have the known errors."], "members": [{"member": "CH2", "note": "1s of C in CH2, bonded to 2 H, and to 3 Rh of the surface", "r²SCAN": 283.64, "RPBE": 283.74, "PBEsol": 283.86}, {"member": "CH3", "note": "1s of C in CH3, bonded to 3 H, and to 3 Rh of the surface", "r²SCAN": 284.02, "RPBE": 284.1, "PBEsol": 284.14}], "agreement": {"margin": 0.1, "all methods": {"on_each_member's_sign": {"agree": 2, "disagree": 0}, "on_each_pair's_order": {"agree": 1, "disagree": 0}}, "RPBE against r²SCAN": {"on_each_member's_sign": {"agree": 2, "disagree": 0}, "on_each_pair's_order": {"agree": 1, "disagree": 0}, "mean_difference": 0.09, "mean_absolute_difference_as_percent_of_the_mean_size": 0.0, "mean_absolute_difference_in_changes_between_members_as_percent_of_their_mean_size": 5.3}, "PBEsol against r²SCAN": {"on_each_member's_sign": {"agree": 2, "disagree": 0}, "on_each_pair's_order": {"agree": 1, "disagree": 0}, "mean_difference": 0.17, "mean_absolute_difference_as_percent_of_the_mean_size": 0.1, "mean_absolute_difference_in_changes_between_members_as_percent_of_their_mean_size": 26.3}}}, {"quantity": "shift from the substrate's own line, of a surface atom that the species has changed, in eV", "methods_and_checks": ["Plane-wave PAW DFT in VASP 6.6.1, as the difference of total energies with and without a core hole, corrected on a surface for the hole's periodic images. Each functional takes the same structure, which r²SCAN+rVV10 in our DFT code relaxed, mostly from a learned potential's proposal. Each element's binding energies are tied to one measured line, so the functionals' agreement on their size shows little, and it's their changes between members that test them. The runs have a frozen core, and on our test molecules r²SCAN's 2p shifts of Al, Si, P and S were on average 6 to 7% larger than all-electron PySCF's, by up to 0.6 eV, and some metals' were off by as large a share or more. A small shift whose initial- and final-state parts nearly cancel can be off by a larger one. A member with unlike atoms of an element gives the sort that its note names. Unless the quantity names an element, that atom can be of another element from one member to the next, as the one that binds comes first. Outside metals each face has its own zero, its vacuum level, so a change of binding energy between faces includes that of their potentials, and spectra wouldn't show it as it stands. Members can differ in their site and coverage, and their own records have the known errors."], "members": [{"member": "CH2", "note": "3d5/2 of surface Rh bonded to 9 Rh, and to C of the species", "r²SCAN": -0.13, "RPBE": -0.16, "PBEsol": -0.17}, {"member": "CH3", "note": "3d5/2 of surface Rh bonded to 9 Rh, and to C of the species", "r²SCAN": -0.26, "RPBE": -0.28, "PBEsol": -0.27}], "agreement": {"margin": 0.1, "all methods": {"on_each_member's_sign": {"agree": 2, "disagree": 0}, "on_each_pair's_order": {"agree": 0, "disagree": 0, "too_close_to_tell": 1}}, "RPBE against r²SCAN": {"on_each_member's_sign": {"agree": 2, "disagree": 0}, "on_each_pair's_order": {"agree": 1, "disagree": 0}, "mean_difference": -0.025, "mean_absolute_difference_as_percent_of_the_mean_size": 12.8, "mean_absolute_difference_in_changes_between_members_as_percent_of_their_mean_size": 7.7}, "PBEsol against r²SCAN": {"on_each_member's_sign": {"agree": 2, "disagree": 0}, "on_each_pair's_order": {"agree": 0, "disagree": 0, "too_close_to_tell": 1}, "mean_difference": -0.025, "mean_absolute_difference_as_percent_of_the_mean_size": 12.8, "mean_absolute_difference_in_changes_between_members_as_percent_of_their_mean_size": 23.1}}}]}